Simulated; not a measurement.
{"reaction": "Si(nPr)Cl3 + NH3 → Si(nPr)Cl2(NH2) + HCl", "what": "Exchange of Cl in trichloro(propyl)silane with NH3, in the gas", "ligands": {"nPr": "propyl", "NH2": "amido"}, "about": "Each species is calculated as one uncharged molecule in vacuum, in its lowest form found, whatever its form in a real solid, liquid or vapour. Molecules are chosen to fill series, and some have never been made.", "series": ["Exchange of Cl in SiCl3Z with NH3, in the gas", "Exchange of Cl in Si(nPr)Cl3 with a co-reactant, in the gas"], "method": {"program": "The DFT code, in Gaussian basis sets, with all electrons and scalar relativity (X2C).", "structures": "Shapes, conformers and spins were searched with the learned potential OrbMol-v2. The lowest few of each spin were then relaxed in PBE0-D3(BJ), which also gave the harmonic vibrations. That used x2c-TZVPPall on C and H, and the energies' basis on other atoms.", "energies": "Single points on those structures, each with a search for lower electronic states, in x2c-TZVPPall (quadruple zeta from K on) with added diffuse functions, and with no counterpoise correction. Open shells are unrestricted, and so is a singlet where that lowers it. Each species has the spin that is lowest in ωB97M-V, which is the main method. ωB97M(2) is a double hybrid.", "CCSD(T)": "On restricted Hartree–Fock orbitals, in x2c-TZVPPall, plus MP2's change on going to x2c-QZVPPall with added diffuse functions. Hf to Hg instead have cc-pwCVTZ-PP and cc-pwCVQZ-PP, with core potentials. The valence is correlated, with any shells just under it, and the rest is frozen. It isn't extrapolated to a complete basis.", "thermal_terms": "An ideal gas at 1 bar, of rigid rotors with PBE0-D3(BJ)'s unscaled harmonic vibrations. The entropy of modes under about 100 cm⁻¹ is damped by Grimme's formula. Only one conformer counts, so entropies and free energies of floppy molecules are rough. All the methods share these terms, and the spin–orbit shift.", "charges_and_bond_orders": "Intrinsic charges and spin populations come from the DFT code's own form of intrinsic atomic orbitals, and bond orders are Wiberg–Mayer indices in similar orbitals.", "spin_orbit_coupling": "Only degenerate radicals' first-order lowering is counted, from their PBE0 orbitals, or for a free atom from the DFT code's built-in PBE atom."}, "check_against_measurements": "On 30 measured exchange enthalpies (nearly all the mean, per ligand, of replacing all of a centre's halides, methyls or hydrides with HF or water), ωB97M-V is off by a mean of 5 kJ/mol (11%), and passes the marks that were set beforehand. Its changes between like molecules are 19% off, and 58 of the 58 clear ones have the right sign. The other methods' mean errors are PBE0-D3(BJ) 15% on 32, r²SCAN-D4 10% on 32, ωB97M(2) 9.7%, CCSD(T) 7.6%. Cases that the two ωB97M functionals were probably fitted to don't count for those.", "check_of_the_search": "Of 139 random reactions that were searched again, with 2.5 times the effort and other random starts, 0 of 263 species and 2 of 32 saddles came out over 4 kJ/mol lower. The largest fall in a barrier was 41 kJ/mol (13%). The reaction enthalpies moved by a mean of 0.1 kJ/mol (0.04%). That leaves out 1 whose repeat hadn't ended.", "products_less_reactants": {"enthalpy_at_298_K_kJ_per_mol": {"ωB97M-V": 26.9, "PBE0-D3(BJ)": 29.9, "r²SCAN-D4": 29.4, "ωB97M(2)": 26.8, "CCSD(T)": 25.7}, "agreement": "The 5 values agree on its sign. They span 4 kJ/mol, or 16% of ωB97M-V's.", "its_parts_kJ_per_mol": {"ωB97M-V electronic energy": 35.2, "spin–orbit shift": 0.0, "PBE0-D3(BJ) zero-point energy": -8.6, "heating to 298 K": 0.3}, "PBE0-D3(BJ)_entropy_at_298_K_J_per_mol_K": 5, "ωB97M-V_Gibbs_energy_at_1_bar_kJ_per_mol": {"298 K": 26, "500 K": 24, "700 K": 22}, "D3(BJ)_dispersion's_part_of_PBE0's_value_kJ_per_mol": 0.5}, "barrier": {"path": "One step, in the reactant's spin, in which one molecule of the co-reactant binds to the centre, and passes a hydrogen to the leaving ligand's donor atom. No other mechanism was searched, and one may be faster. Any complex of the two reactants isn't calculated here. Where a Lewis acid meets a base such as NH3 or H2O, the barrier from their complex can be higher by 100 kJ/mol or more.", "search": "It's the lowest found in 32 tries with the learned potential OrbMol-v2, refined in PBE0-D3(BJ). Only the potential's own saddle, which lies close by, was followed downhill to both sides.", "check_against_measurements": "This kind of step is unchecked, as the check had no such case. A check on 9 measured activation energies (of β-hydride elimination from alkyls of B, Al and Ga, and of the decay of SiH4, Si2H6 and GeH4) missed its marks, as only 5 gave a saddle in PBE0. With ωB97M-V added for such saddles, 9 of the same cases give one, and ωB97M-V is off by a mean of 10 kJ/mol (6.3%), and most on Si2H6, whose saddle lies under its products. Its changes between like molecules are 83% off, and too few are clear for a verdict.", "from_the_separate_reactants_to_the_saddle_without_tunnelling": {"enthalpy_at_298_K_kJ_per_mol": {"ωB97M-V": 51.8, "PBE0-D3(BJ)": 45.8, "r²SCAN-D4": 47.5, "ωB97M(2)": 55.5, "CCSD(T)": 58.3}, "agreement": "The 5 values agree on its sign. They span 12 kJ/mol, or 24% of ωB97M-V's.", "its_parts_kJ_per_mol": {"ωB97M-V electronic energy": 48.7, "spin–orbit shift": 0.0, "PBE0-D3(BJ) zero-point energy": 8.6, "heating to 298 K": -5.6}, "PBE0-D3(BJ)_entropy_at_298_K_J_per_mol_K": -157, "ωB97M-V_Gibbs_energy_at_1_bar_kJ_per_mol": {"298 K": 98, "500 K": 131, "700 K": 163}, "D3(BJ)_dispersion's_part_of_PBE0's_value_kJ_per_mol": -12.6}, "saddle_in_PBE0-D3(BJ)": {"imaginary_wavenumber_cm⁻¹": 146, "breaking": [{"bond": "N–H", "length_Å": 1.08, "order": 0.65}, {"bond": "Si–Cl", "length_Å": 2.891, "order": 0.16}], "forming": [{"bond": "Cl–H", "length_Å": 1.856, "order": 0.21}, {"bond": "Si–N", "length_Å": 1.85, "order": 0.63}], "moving_hydrogen's_intrinsic_charge_e": 0.33, "centre's_intrinsic_charge_e": 1.24, "atoms_Å": "Si 0.000 0.000 0.000; C -3.977 -0.248 1.285; C -2.463 -0.140 1.347; C -1.831 -0.222 -0.042; H -4.404 0.558 0.684; H -4.276 -1.197 0.835; H -4.418 -0.195 2.281; H -2.187 0.804 1.830; H -2.067 -0.956 1.958; H -2.045 -1.185 -0.503; H -2.216 0.577 -0.685; Cl 0.265 2.074 0.102; Cl 1.179 -0.571 -1.542; Cl -0.129 -2.799 0.714; N 0.898 -0.368 1.575; H 0.748 -1.437 1.618; H 1.879 -0.111 1.518; H 0.484 0.104 2.374"}}, "rates": {"method": "Transition-state theory for this one path, with no tunnelling or recrossing, for a free precursor molecule in 100 Pa of the co-reactant. It's capped where the step or its reverse would outrun the collisions of hard spheres 5 Å across. Where the two bind by over about 90 kJ/mol, most of the precursor can be held as their complex, and reacts more slowly than this. It's the forward rate alone, in the high-pressure limit, so a small molecule at a reactor's pressure can be far slower, and a surface far faster. The rates aren't checked against measurements, and an error of 10 kJ/mol changes one 8-fold at 300 °C. The methods share their entropies, whose error can be tenfold too, and isn't in the spread.", "200 °C": {"log10_of_the_rate_per_s": {"ωB97M-V": -4.0, "PBE0-D3(BJ)": -3.3, "r²SCAN-D4": -3.5, "ωB97M(2)": -4.4, "CCSD(T)": -4.7}, "spread_across_methods_in_powers_of_ten": 1.4, "in_ωB97M-V": {"set_by": "the saddle", "ΔH_kJ_per_mol": 51, "log10_of_the_prefactor_of_exp(−ΔH/RT)_per_s": 1.7}}, "300 °C": {"log10_of_the_rate_per_s": {"ωB97M-V": -2.9, "PBE0-D3(BJ)": -2.4, "r²SCAN-D4": -2.5, "ωB97M(2)": -3.3, "CCSD(T)": -3.5}, "spread_across_methods_in_powers_of_ten": 1.1, "in_ωB97M-V": {"set_by": "the saddle", "ΔH_kJ_per_mol": 51, "log10_of_the_prefactor_of_exp(−ΔH/RT)_per_s": 1.7}}, "400 °C": {"log10_of_the_rate_per_s": {"ωB97M-V": -2.2, "PBE0-D3(BJ)": -1.7, "r²SCAN-D4": -1.8, "ωB97M(2)": -2.5, "CCSD(T)": -2.7}, "spread_across_methods_in_powers_of_ten": 1.0, "in_ωB97M-V": {"set_by": "the saddle", "ΔH_kJ_per_mol": 51, "log10_of_the_prefactor_of_exp(−ΔH/RT)_per_s": 1.8}}}, "species": [{"species": "Si(nPr)Cl3", "name": "trichloro(propyl)silane", "formula": "C3H7Cl3Si", "spin": "singlet", "starts_relaxed": {"by the learned potential": 24, "by DFT, until clearly higher": 2}, "in_PBE0-D3(BJ)": {"bonds_to_the_centre": [{"ligand": "nPr", "count": 1, "distances_Å": {"Si–C": 1.847}, "bond_order": 0.86, "relaxed_force_constant_N_per_m": 302, "ligand's_intrinsic_charge_e": -0.23}, {"ligand": "Cl", "count": 3, "distances_Å": {"Si–Cl": 2.042}, "bond_order": 0.89, "relaxed_force_constant_N_per_m": 283, "ligand's_intrinsic_charge_e": -0.31}], "angles_degrees": {"C–Si–Cl": [111], "Cl–Si–Cl": [108]}, "centre's_charge_e": {"intrinsic": 1.16, "Bader": 2.9}, "dipole_moment_D": 2.25, "highest_filled_level_eV": -8.91, "orbital_gap_eV": 8.52, "zero_point_energy_kJ_per_mol": 262.5, "entropy_at_298_K_J_per_mol_K": 413, "strongest_harmonic_infrared_bands_[cm⁻¹,km/mol]": [[575, 118], [599, 177], [702, 54], [762, 57], [3123, 61]], "atoms_Å": "Si 0.000 0.000 0.000; C -4.211 0.076 0.107; C -2.777 0.085 0.608; C -1.768 -0.021 -0.533; H -4.396 0.916 -0.566; H -4.429 -0.843 -0.441; H -4.919 0.148 0.935; H -2.591 1.002 1.175; H -2.624 -0.742 1.307; H -1.919 -0.945 -1.101; H -1.896 0.804 -1.242; Cl 0.439 1.728 0.996; Cl 1.237 -0.137 -1.617; Cl 0.404 -1.565 1.248"}}, {"species": "NH3", "name": "ammonia", "formula": "H3N", "smiles": "N", "spin": "singlet"}, {"species": "Si(nPr)Cl2(NH2)", "name": "aminodichloro(propyl)silane", "formula": "C3H9Cl2NSi", "spin": "singlet", "starts_relaxed": {"by the learned potential": 32, "by DFT, until clearly higher": 3}, "in_PBE0-D3(BJ)": {"bonds_to_the_centre": [{"ligand": "nPr", "count": 1, "distances_Å": {"Si–C": 1.851}, "bond_order": 0.86, "relaxed_force_constant_N_per_m": 301, "ligand's_intrinsic_charge_e": -0.25}, {"ligand": "Cl", "count": 1, "distances_Å": {"Si–Cl": 2.052}, "bond_order": 0.88, "relaxed_force_constant_N_per_m": 274, "ligand's_intrinsic_charge_e": -0.33}, {"ligand": "Cl", "count": 1, "distances_Å": {"Si–Cl": 2.069}, "bond_order": 0.83, "relaxed_force_constant_N_per_m": 251, "ligand's_intrinsic_charge_e": -0.36}, {"ligand": "NH2", "count": 1, "distances_Å": {"Si–N": 1.698}, "bond_order": 0.91, "relaxed_force_constant_N_per_m": 421, "ligand's_intrinsic_charge_e": -0.33}], "angles_degrees": {"C–Si–Cl": [108, 112], "C–Si–N": [112], "Cl–Si–Cl": [106], "Cl–Si–N": [106, 113]}, "centre's_charge_e": {"intrinsic": 1.27, "Bader": 2.97}, "dipole_moment_D": 2.29, "highest_filled_level_eV": -8.02, "orbital_gap_eV": 7.63, "zero_point_energy_kJ_per_mol": 326.6, "entropy_at_298_K_J_per_mol_K": 423, "strongest_harmonic_infrared_bands_[cm⁻¹,km/mol]": [[422, 115], [550, 157], [860, 86], [896, 107], [3119, 69]], "atoms_Å": "Si 0.000 0.000 0.000; C 0.837 2.164 3.533; C 0.755 1.844 2.051; C 0.165 0.463 1.784; H -0.153 2.140 3.996; H 1.463 1.437 4.057; H 1.262 3.154 3.704; H 0.148 2.601 1.545; H 1.750 1.906 1.603; H 0.777 -0.309 2.267; H -0.835 0.379 2.223; Cl -1.263 1.274 -0.995; Cl 1.854 0.214 -0.894; N -0.661 -1.554 -0.182; H -1.070 -1.819 -1.063; H -0.215 -2.341 0.263"}}, {"species": "HCl", "name": "hydrogen chloride", "formula": "HCl", "smiles": "Cl", "spin": "singlet"}], "run_times": ["search over shapes, conformers and spins, with the learned potential OrbMol-v2, 4 runs (2 to 16 atoms): 9 to 75 s each on 4 vCPUs (AMD EPYC).", "PBE0-D3(BJ) relaxations and vibrations, in the DFT code, 2 runs (14 to 16 atoms): 63 to 89 s each on 8 vCPUs (AMD EPYC).", "single points in four functionals, with PBE0's charges and bond orders, in the DFT code, 3 runs (14 to 18 atoms): 39 to 77 s each on 8 vCPUs (AMD EPYC).", "PBE0-D3(BJ) relaxations and vibrations, in the DFT code, 2 runs (2 to 4 atoms): 4 to 7 s each on 4 vCPUs (AMD EPYC).", "single points in four functionals, with PBE0's charges and bond orders, in the DFT code, 2 runs (2 to 4 atoms): 8 to 15 s each on 4 vCPUs (AMD EPYC).", "CCSD(T) in a triple-zeta basis, and MP2 in a quadruple-zeta one, in the DFT code, 3 runs (14 to 18 atoms): 69 to 242 s each on 16 vCPUs (AMD EPYC).", "CCSD(T) in a triple-zeta basis, and MP2 in a quadruple-zeta one, in the DFT code, 2 runs (2 to 4 atoms): 3 s each on 4 vCPUs (AMD EPYC).", "search for the saddle point, with the learned potential OrbMol-v2 (18 atoms): 260 s on 4 vCPUs (AMD EPYC).", "PBE0-D3(BJ) saddle search and vibrations, in the DFT code (18 atoms): 70 s on 8 vCPUs (AMD EPYC)."]}